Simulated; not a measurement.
{"formula": "Sr8Pt2Au", "space_group": "C2/m", "property": "plasma frequency and Fermi velocity", "method": {"name": "r²SCAN", "program": "The DFT code and BoltzTraP2 26.3.1", "known_error": "In our tests on 28 metals, its plasma frequencies missed the measured ones by 13% in the median and were mostly too high, most of all in the magnets Fe and FeSn, at 1.7 and 2.6 times the measured."}, "notes": ["BoltzTraP2 interpolated the bands from 2670 irreducible k-points. The sums over the Fermi surface are at 300 K, without spin–orbit coupling. The plasma frequency is Drude's, unscreened. All electrons are taken to have one mean free path λ, which isn't calculated. Correlations that make electrons heavier are left out."], "values": {"plasma_frequency_eV": 2.06, "rms_fermi_velocity_1e5_m_per_s": 3.17, "resistivity_times_mean_free_path_1e-16_ohm_m2": 40.7, "lowest_plasma_frequency_eV": 1.98, "highest_plasma_frequency_eV": 2.2, "resistivity_times_mean_free_path_along_best_axis_1e-16_ohm_m2": 40.1, "resistivity_times_mean_free_path_along_worst_axis_1e-16_ohm_m2": 41.1}, "structure": {"cell": {"a": 13.238, "b": 9.5, "c": 7.491, "beta": 107.1}, "sites": [["Sr", "4i", 0.1414, 0, 0.7454], ["Sr", "4i", 0.4256, 0, 0.2453], ["Sr", "8j", 0.1504, 0.209, 0.2678], ["Pt", "4i", 0.3098, 0, 0.5421], ["Au", "2a", 0, 0, 0]], "relaxed_in": "r²SCAN", "starting_structure": "a calculated one from the Alexandria database"}, "ground_state": {"method": "r²SCAN", "program": "dft", "energy_above_hull_meV_per_atom": 34, "magnetic_order": "none"}, "notes_on_the_results": {"notes": ["The plasma frequency is 2.20 eV at 19° from a, 1.99 at 19° from the normal to the ab plane and 1.98 along b, with a root mean square of 2.06. On their own k-mesh, these sums have 0.66 states per eV and atom at the Fermi level.", "The resistivity times λ is 40.1 × 10⁻¹⁶ Ω m² at 19° from a, 40.8 along b and 41.1 at 19° from the normal to the ab plane, with a harmonic mean of 40.7."]}, "run_times": {"this_property": ["r²SCAN single point with band energies, 10 runs (11 atoms, 105 k-points): from 8 s (bands at 54 k-points) to 83 s (bands at 1,002 k-points) on 16 vCPUs, summing to 7.8 min.", "BoltzTraP2, band interpolation and Boltzmann transport, 5 runs (11 atoms, 6 bands): from 3 s (54 irreducible k-points) to 49 s (2,670 irreducible k-points) on 4 vCPUs (AMD EPYC), summing to 66 s.", "Together these used 2.2 vCPU-hours."]}}